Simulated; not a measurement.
{"formula": "MnTiF6·6H2O", "space_group": "R-3", "property": "orbital make-up of the electronic states", "method": {"name": "r²SCAN+U+rVV10 (U = 1.7 eV on Mn and 1.4 eV on Ti), with Löwdin's projections of the states", "program": "our DFT code", "known_error": "In our tests on eleven compounds of Cr to Ni, VASP's U, which acts on other orbitals than our DFT code's, gave the d states 1 to 9 points more of the valence edge, in one made the lowest empty state another band's, and moved the d states' centre up by up to 0.4 eV and the anion's p down by up to 0.6 in the five where those were compared, while another choice of orbitals often changes a share by 10 to 60% of itself."}, "notes": ["Our DFT code projects the states on free atoms' orbitals, made orthogonal by Löwdin's method, and our own script averages over energy, so counts and shares are approximate.", "A shell's centre is the mean energy of the middle 80% of its filled states, over all its element's atoms, and its marks are the means around their 10% and 90% points. Its count includes its share of the bonds, so a formally empty shell has one too.", "What a shell has below the lowest energy that is counted, as in the 2s bands of N, O and F, is left out, so its count can be short.", "Energies are from the valence-band top, and states are counted down to −12 eV. A shell may have gaps between its marks, so its centre is a mean and needn't be a level. Weight in a distant band can pull a mark far out, and the centre too.", "The U lowers the filled states of the shell that it acts on and raises the empty ones, so these figures depend on its size.", "The shares of the highest filled and the lowest empty state are means over any states that are degenerate with them. Those within 0.3 eV can differ, since a flatter band nearby can outweigh that state.", "The rest of the states lies in shells that aren't named, such as most elements' outer s, or in no orbital, as between the atoms. Most metals' empty p shells aren't projected on, so their neighbours' counts and shares take in part of that weight.", "The remaining notes are on the crystal's structure and ground state.", "In our tests on oxides of divalent Mn or Ni, the gap in r²SCAN with a U was mostly too narrow, by up to 1.8 eV.", "r²SCAN+U+rVV10 can choose the wrong magnetic order, or give one to a crystal that really has none."], "caution": "The crystal's structure or ground state is in some doubt; see the notes after the results.", "values": {"filled_shells": {"Mn 3d": {"electrons_per_atom": 5.2, "centre_eV": -1.67, "lower_mark_eV": -4.9, "upper_mark_eV": 0.0}, "Ti 3d": {"electrons_per_atom": 1.7, "centre_eV": -5.96, "lower_mark_eV": -6.6, "upper_mark_eV": -5.2}, "O 2p": {"electrons_per_atom": 5.1, "centre_eV": -5.09, "lower_mark_eV": -8.7, "upper_mark_eV": -2.4}, "H 1s": {"electrons_per_atom": 0.3, "centre_eV": -8.35, "lower_mark_eV": -8.8, "upper_mark_eV": -5.7}, "F 2p": {"electrons_per_atom": 5.6, "centre_eV": -4.85, "lower_mark_eV": -6.3, "upper_mark_eV": -3.8}}, "shares_within_0.3_eV_of_the_valence_band_top_percent": {"Mn 3d": 67, "O 2p": 26, "H 1s": 1, "the rest": 5}, "shares_within_0.3_eV_of_the_conduction_band_bottom_percent": {"Ti 3d": 82, "F 2p": 14, "H 1s": 1, "the rest": 3}, "shares_of_the_highest_filled_state_percent": {"Mn 3d": 66, "O 2p": 28, "H 1s": 1, "F 2p": 1, "the rest": 5}, "shares_of_the_lowest_empty_state_percent": {"Ti 3d": 83, "F 2p": 13, "H 1s": 2, "O 2p": 1, "the rest": 2}, "other_spins_edge_below_the_valence_band_top_eV": 2.32, "other_spins_edge_above_the_conduction_band_bottom_eV": 0.01, "top_and_bottom_have_opposite_spins": false}, "structure": {"cell": {"a": 9.576, "c": 9.806}, "sites": [["Mn", "3a", 0, 0, 0], ["Ti", "3b", 0, 0, 0.5], ["O", "18f", -0.0007, 0.1855, 0.1259], ["H", "18f", -0.0356, 0.1658, 0.2205], ["H", "18f", 0.0376, 0.4587, 0.7835], ["F", "18f", 0.0942, 0.9091, 0.6097]], "relaxed_in": "r²SCAN+U+rVV10 (U = 1.7 eV on Mn and 1.4 eV on Ti)", "starting_structure": "a measured one from the Crystallography Open Database"}, "ground_state": {"method": "r²SCAN+U+rVV10", "program": "our DFT code", "energy_above_hull_meV_per_atom": 0, "magnetic_order": "ferromagnetic", "kind_of_order_is_decided_in_this_method": false}, "notes_on_the_results": {"notes": ["The remaining notes are on the crystal's structure and ground state.", "The crystal's relaxation moved far from the starting structure.", "Its volume ends 5% smaller than in the measured structure from which it began. The calculation leaves out thermal and zero-point expansion.", "The magnetic order is undecided, since the lowest states are too close to rank with confidence."]}, "run_times": {"this_property": ["Our DFT code, r²SCAN+U+rVV10 single point with density of states (26 atoms, 4×4×4 k-mesh, 9×9×9 k-mesh for the density of states, spin-polarised): 43 s on 16 vCPUs (AMD EPYC)."]}}